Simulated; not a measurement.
{"formula": "BaAu12Ga6", "space_group": "R-3m", "property": "optical response and colour of a metal", "method": {"name": "r²SCAN", "program": "dft", "known_error": "In our tests on 21 metals, its reflectance near 633 nm missed the measured one by 4 percentage points in the median, but by 19 to 28 in copper, TiN and AuAl₂, and in an earlier test by 38 in VN."}, "notes": ["The spectrum is that of independent particles, without local fields or spin–orbit coupling. The free electrons' damping isn't calculated, but taken as 0.1 eV. The transitions between bands are smeared by 0.1 eV, and their lifetimes, which would smooth peaks and dips, are left out.", "A reflectance is a flat surface's at normal incidence, and the colour is that of its mirror reflection in daylight. They and ε are means over polarisations. The film is free-standing and has that mean ε, and the sunlight is AM1.5G. The sphere is far smaller than the wavelength, and a value for a range is a mean over photon energy.", "r²SCAN puts the filled d bands of Au too high, so any transitions from them begin too low, in a true metal by some tenths of an eV.", "The lowest plasmon is taken as the first energy at which ε₁ rises through zero with an ε₂ under 2, or under 5 if that zero is sharp. The strongest peak of energy loss can lie far higher. Over 8 eV ε₁ often grazes zero, so the plasmon can be many eV wide, and another zero could have counted. Its energy hasn't been tested against measurement."], "structure": {"cell": {"a": 11.678, "c": 9.371}, "sites": [["Ba", "3a", 0, 0, 0], ["Au", "18g", 0.3802, 0, 0.5], ["Au", "18h", 0.0843, 0.9157, 0.3112], ["Ga", "18h", 0.1408, 0.8592, 0.5935]], "relaxed_in": "r²SCAN", "starting_structure": "a calculated one from the Alexandria database"}, "values": {"unscreened_plasma_energy_of_free_electrons_eV": 4.78, "least_unscreened_plasma_energy_over_polarisations_eV": 4.59, "polarisation_of_plasmon_and_onset": "along c", "lowest_plasmon_eV": 10.76, "interband_onset_eV": null, "reflectance_percent": {"450 nm": 66, "550 nm": 72, "633 nm": 75, "650 nm": 75}, "permittivity_at_633_nm": {"ε1": -17, "ε2": 16}, "interband_ε2": {"0.5 eV": 120, "0.75 eV": 77, "1 eV": 59, "1.25 eV": 41, "1.5 eV": 27, "2 eV": 15, "3 eV": 7.5, "5 eV": 4.9}, "plasmonic_quality_−ε1/ε2_at_633_nm": 1.1, "colour_CIELAB": {"L*": 88, "a*": -1, "b*": 5, "C*": 5}, "sunlight_absorbed_by_an_opaque_piece_percent": 25, "daylight_through_a_10_nm_film_percent": 26, "width_of_hyperbolic_range_eV": 0.0, "absorption_of_a_small_sphere_in_water_um2_per_um3": {"400 to 700 nm": 19, "700 to 1350 nm": 2.7}, "mean_interband_ε2_from_800_to_2500_nm": 60}, "ground_state": {"method": "r²SCAN", "program": "dft", "energy_above_hull_meV_per_atom": 79, "magnetic_order": "none"}, "notes_on_the_results": {"notes": ["The free electrons' plasma energy is 4.78 eV (4.6 across c and 5.1 along c). The plasmon is given for light polarised along c, where the crystal conducts best. With the transitions between bands, the lowest plasmon lies at 10.76 eV, where that polarisation's ε₁ rises through zero and ε₂, with the free electrons' part, is 1.8.", "For light polarised along c, the ε₂ of the transitions between bands is already over 1 at 0.3 eV, the lowest energy that is looked at, so no onset is given. A clear window, in which it stays under 1 just above the plasmon, is looked for only where the plasmon lies under 5 eV.", "The absorption of a small sphere of it in water has no strong, clear peak between 0.5 and 5 eV, but rises to 88 μm² per μm³ by 5 eV. The sphere's plasmon needs ε₁ near −3.5 and a small ε₂."]}, "run_times": {"this_property": ["r²SCAN single point with independent-particle optics (19 atoms, 176 k-points, 272 bands, k·p interpolation between the k-points): 7.2 min on 4 vCPUs (Intel Xeon)."]}}